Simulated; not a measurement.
{"formula": "Rb2PdTe3O12", "space_group": "R-3m", "property": "spin–orbit splittings at the band edges", "method": {"name": "r²SCAN with spin–orbit coupling", "program": "dft", "known_error": "In our tests on 11 semiconductors with no atom heavier than tellurium, r²SCAN's split-off energies were typically 5% under the measured ones (in Carrier and Wei, arXiv:cond-mat/0403409), while its gaps are usually too narrow, and its spin splittings have had only one test against measurement (Sakano et al., arXiv:1205.3005)."}, "notes": ["The bands, and so the gap, were made self-consistent with spin–orbit coupling, with no atom moved.", "The crystal has an inversion, which with time reversal keeps every level twofold, so no band's spins are split.", "Coordinates of k are in the reciprocal axes of the conventional cell.", "The remaining notes are on the crystal's structure and ground state.", "In our tests on compounds of Rh, Ir, Pd, Pt or Au with oxygen or a halogen, the gap in r²SCAN was typically 30 to 50% narrower than HSE06's, which may itself be too wide."], "structure": {"cell": {"a": 7.22, "c": 17.146}, "sites": [["Rb", "6c", 0, 0, 0.3738], ["Pd", "3a", 0, 0, 0], ["Te", "9d", 0.5, 0, 0.5], ["O", "18h", 0.1309, 0.8691, 0.19], ["O", "18h", 0.137, 0.863, 0.9412]], "relaxed_in": "r²SCAN", "starting_structure": "a guess, made by putting other elements into another crystal's structure, and relaxing or resizing it with learned potentials"}, "values": {"r²SCAN_gap_without_the_coupling_eV": 1.67, "r²SCAN_gap_with_the_coupling_eV": 1.63, "valence_top_at": "Γ", "conduction_bottom_at": "near k = (0.39, 0, 0.89)", "valence_spin_splitting_meV": 0, "valence_spin_splitting_coefficient_α_eV_Å": 0, "conduction_spin_splitting_meV": 0, "conduction_spin_splitting_coefficient_α_eV_Å": 0}, "ground_state": {"method": "r²SCAN", "program": "dft", "energy_above_hull_meV_per_atom": 0, "magnetic_order": "none"}, "notes_on_the_results": {"notes": ["Without the coupling, neither edge is a threefold level that lies clear of the other bands, so no split-off energy is given."]}, "run_times": {"this_property": ["r²SCAN+SOC single point with band energies (18 atoms, 50 k-points, with a search for the band edges over many further k-points): 18 s on 16 vCPUs (Intel Xeon)."]}}